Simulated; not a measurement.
{"formula": "Hf4N3", "space_group": "R3m", "property": "band gap", "method": {"name": "HSE06, without phonons or spin–orbit coupling", "program": "dft", "known_error": "In our tests HSE06 left no gap in two magnets that are measured to have one of about 1 eV or more."}, "notes": ["The calculation keeps the crystal's symmetry, so it could miss a gap that needs orbitals or charges to order, or atoms to pair."], "caution": "The crystal's structure or ground state is in some doubt; see the notes after the results.", "structure": {"cell": {"a": 3.183, "c": 31.679}, "sites": [["Hf", "3a", 0, 0, 0], ["Hf", "3a", 0, 0, 0.165], ["Hf", "3a", 0, 0, 0.4155], ["Hf", "3a", 0, 0, 0.5843], ["N", "3a", 0, 0, 0.2896], ["N", "3a", 0, 0, 0.7887], ["N", "3a", 0, 0, 0.8764]], "relaxed_in": "r²SCAN", "starting_structure": "a calculated one from the Materials Project"}, "values": {"band_gap_eV": 0.0, "sizes_of_the_largest_moments_within_atomic_spheres_μB": {"Hf": 0.11}}, "ground_state": {"method": "r²SCAN", "program": "dft", "energy_above_hull_meV_per_atom": 53, "band_gap_eV": 0.0, "band_gap_with_spin_orbit_eV": 0.0, "magnetic_order": "ferromagnetic"}, "notes_on_the_results": {"notes": ["Neither spin has a gap at the Fermi level in HSE06.", "The remaining notes are on the crystal's structure and ground state.", "DFT often gives a metal weak moments that the real one lacks, so this one's may not be real."]}, "run_times": {"this_property": ["HSE06 single point with band energies (7 atoms, 169 k-points, bands at 8 k-points, spin-polarised): 4.0 min on 16 vCPUs (AMD EPYC)."]}}